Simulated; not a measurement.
{"property": "adsorption energy", "adsorbate": "TiF4", "adsorbate_name": "titanium tetrafluoride", "adsorbate_formula": "F4Ti", "surface": "bare α-Al₂O₃(0001)", "series": ["Adsorption of compounds of Ti on bare α-Al₂O₃(0001), changing the ligands", "Adsorption of the compounds MF4 on bare α-Al₂O₃(0001), changing the central atom M", "Adsorption of TiF4 on bare oxides, changing the oxide", "Adsorption of TiF4 on α-Al₂O₃(0001), changing how the surface is ended"], "definition": "The energy of the slab with one adsorbate, less those of the relaxed clean slab and the free adsorbate, so that a negative one means binding. It has no zero-point, thermal or spin–orbit term.", "method": "Plane-wave PAW DFT, with a dipole correction and Gaussian smearing of 0.01 eV, extrapolated to none. r²SCAN+rVV10 relaxed the slabs at a cutoff of 570 eV with the Γ point. rev-vdW-DF2, RPBE-D3, HSE06-D3 and ωB97M-V are self-consistent single points on those structures, at 510 eV (570 for ωB97M-V). D3 is the dftd3 library's, with zero damping for RPBE and Becke–Johnson damping for HSE06. The free adsorbate is in a box, at Γ. The DFT code's cutoffs are the middle of a smooth edge, and its single points have its search for lower electronic states. The slab's runs have no spin, and that with the adsorbate was tested for a magnetic state.", "slab": "The slab was cut from the bulk crystal, with 4 Al–O₃–Al layers, of which the lowest is held. Its back is bare and relaxed. Its cell has 56 Al and 84 O, and one adsorbate on one side, which is 0.73 per nm².", "search": "The learned potential PET-MAD with D3 and another learned potential proposed poses from 208 starts and 48 further moves. DFT took a few steps in 4 trials, and went on to relax 1. The search was for the whole molecule, and didn't look for its reactions, whose products may lie much lower. Starts were put in contact, so a barrier may lie between the gas and a structure here.", "known_errors": "Against 25 measured energies of small molecules on bare MgO, TiO₂ and ZnO, r²SCAN+rVV10 passed our check. It missed them by 0.12 eV on average (20% of their mean), always binding too strongly, and changes between like cases by 0.08 eV (23%). The other methods' errors in the energies were 9% in rev-vdW-DF2, 17% in RPBE-D3, 24% in HSE06-D3 and 19% in ωB97M-V. None of those adsorbates had F or Ti, so this case counts as unchecked. In 76 adsorptions of molecules on silicon and, less often, its oxide and nitride, mostly weak ones, the mean differences from our values corrected to CCSD(T) were 8% (0.05 eV) for r²SCAN+rVV10, 10% for rev-vdW-DF2, 12% for ωB97M-V, 15% for RPBE-D3 and 17% for HSE06-D3. In 70 random cases, two searches that were at least as thorough as this one differed by over 0.05 eV in five (by up to 1.2 eV, or about 50%), and in a sixth only one of them found a minimum with the molecule whole. So a lower structure is missed in a few per cent or more. In 25 cases, 1.3 to 2 times the area moved the energy by 0.02 eV on average (1%), and 0.19 at most. In 27 cases on nine crystalline faces, a slab half as thick again moved it by 0.01 eV on average (1%) and 0.08 at most, but on rutile TiO₂(110) the thickness moved it by up to 0.3 eV (12%).", "doubts": ["Some of these results are doubtful; see the notes after them."], "adsorption_energy_eV": {"r²SCAN+rVV10": -4.55, "rev-vdW-DF2": -3.98, "RPBE-D3": -3.6, "HSE06-D3": -4.37, "ωB97M-V": -4.33}, "agreement": "The 5 functionals agree on the sign. They span 0.95 eV, or 21% of r²SCAN+rVV10's value.", "in_r²SCAN+rVV10": {"geometry": {"about": "A bond here is a distance within 0.4 Å of the sum of two covalent radii, or 0.3 Å with H.", "binding": "Its Ti is bonded to 3 O of the surface; 3 of its F are each bonded to 1 Al of the surface.", "bonds_to_the_surface": {"adsorbate Ti (which had bonds to 4 F) to surface O (which had bonds to 3 Al)": {"ang": [2.05, 2.05, 2.05], "bond_index_ICOBI": [0.5, 0.5, 0.5]}, "adsorbate F (which had bonds to 1 Ti) to surface Al (which had bonds to 3 O)": {"ang": [1.75, 1.75, 1.75], "bond_index_ICOBI": [0.45, 0.44, 0.44]}}, "height_of_its_lowest_Ti_over_the_outermost_Al_and_O_ang": 1.45, "its_most_changed_bonds_free_and_adsorbed_ang": {"Ti–F": [[1.748, 2.081], [1.748, 2.079], [1.748, 2.078], [1.748, 1.763]]}, "largest_move_in_the_slab_but_for_H_ang": {"Al": 0.36}, "shortest_distance_to_its_periodic_images_ang": 9.18}, "parts_of_the_energy_eV": {"straining_the_slab": 2.36, "straining_the_adsorbate": 5.53, "joining_the_two_in_those_shapes": -12.44}, "rVV10's_term_within_the_whole_eV": -0.36, "bader_charges_e": {"net_on_the_adsorbate's_atoms": -0.56, "at_its_closest_bonds_before_and_after": {"adsorbate Ti (which had bonds to 4 F)": [2.42, 2.42], "surface O (which had bonds to 3 Al)": [-1.71, -1.58], "adsorbate F (which had bonds to 1 Ti)": [-0.61, -0.81], "surface Al (which had bonds to 3 O)": [2.55, 2.59]}}, "dipole_of_the_free_adsorbate_debye": 0.0, "shift_of_the_vacuum_level_on_adsorption_eV": 0.63, "vibrations": {"about": "Harmonic and unscaled. The slab is fixed but for atoms bonded to the adsorbate (unless 6.5 or more times as heavy as their partner), so some modes are partly the slab's. The zero-point change is with all of it fixed. The adsorbed list has only modes with over 12% of their kinetic energy on the adsorbate, so it may lack the Ti–O stretching against the surface, in which mostly the slab's lighter atom moves. Modes against the surface are rough, and those under 100 cm⁻¹ aren't listed.", "free_per_cm": [801, 798, 798, 707, 214, 213, 213, 188, 188], "adsorbed_per_cm": [762, 752, 752, 736, 686, 686, 646, 594, 594, 505, 496, 496, 412, 405, 405, 367, 367, 346, 298, 298, 217, 216, 215, 201, 165, 153, 153, 138, 138], "change_of_zero_point_energy_on_adsorption_eV": 0.07}, "structure": {"about": "In Å, from the slab's nearest atom, with z along the outward normal.", "cell_ang": [[12.576, 0.0, 0.0], [-6.288, 10.891, 0.0], [0.0, 0.0, 24.0]], "adsorbate": ["Ti -2.71 -0.57 1.03", "F -0.80 0.08 1.56", "F -4.22 0.77 1.56", "F -2.71 -0.57 2.80", "F -3.11 -2.54 1.56"], "nearest_atoms_of_the_slab": ["Al 0.00 0.00 0.00", "Al -3.58 -3.20 0.00", "Al -4.55 1.50 0.00", "O -1.38 -1.09 -0.44", "O -3.83 -1.45 -0.44", "O -2.92 0.85 -0.44", "O -0.28 1.58 -0.58", "O -2.07 -3.74 -0.58", "O -5.78 0.46 -0.58", "Al -2.71 -0.57 -1.87", "O 1.51 -0.62 -0.48", "O -4.87 -4.19 -0.48", "O -4.77 3.12 -0.48", "Al -0.93 -2.66 -1.39", "Al -1.79 2.02 -1.39", "Al -5.41 -1.07 -1.39"]}}, "orbital_levels_from_the_vacuum_eV": {"about": "A thin slab's edges differ from a thick crystal's, and may be those of either face. An empty level within 1.2 eV of the vacuum is left out.", "r²SCAN+rVV10": {"clean_slab_over_the_whole_zone": {"highest_filled": -6.63, "lowest_empty": -1.29}, "free_adsorbate": {"highest_filled": -10.9, "lowest_empty": -3.96}, "with_the_adsorbate_on_the_mesh": {"highest_filled": -7.26, "lowest_empty": -4.97, "shares_of_those_on_the_adsorbate": [0.0, 0.93]}}, "HSE06": {"clean_slab_over_the_whole_zone": {"highest_filled": -7.37}, "free_adsorbate": {"highest_filled": -12.09, "lowest_empty": -3.48}, "with_the_adsorbate_on_the_mesh": {"highest_filled": -8.03, "lowest_empty": -4.44, "shares_of_those_on_the_adsorbate": [0.0, 0.93]}}}, "notes_on_the_results": {"doubts": ["It counts as whole, but has 3 Ti–F bonds stretched by over 18%, and so has gone part of the way to a reaction."]}, "runs_below": "They are those on the slab with its adsorbate, and any that ran out of memory. The references' had like inputs, and are left out with their warnings. The first steps were stopped after six on purpose, which the DFT code can call a failure.", "run_times": ["relaxations with a learned potential, and not DFT (145 atoms): 29 s on one shared H100.", "search for poses with the learned potential PET-MAD-S 1.6.0 and D3 (145 atoms): 948 s on 16 vCPUs (Intel Xeon).", "r²SCAN+rVV10 first steps from several poses in the DFT code (145 atoms): 315 s on 8 vCPUs (Intel Xeon).", "r²SCAN+rVV10 relaxation (145 atoms): 62 s on 8 vCPUs (AMD EPYC).", "r²SCAN+rVV10 forces at displaced structures, for vibrations, in the DFT code (145 atoms): 1,313 s on 8 vCPUs (AMD EPYC).", "r²SCAN+rVV10 single point (145 atoms): 192 s on 8 vCPUs (AMD EPYC).", "rev-vdW-DF2 and RPBE single points (145 atoms): 31 s on 8 vCPUs (AMD EPYC).", "HSE06 single point (145 atoms): 12 s on one H200.", "ωB97M-V single point (145 atoms): 19 s on one H200."]}